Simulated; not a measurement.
{"formula": "GdMn12", "space_group": "Imm2", "property": "plasma frequency and Fermi velocity", "method": {"name": "r²SCAN", "program": "The DFT code and BoltzTraP2 26.3.1", "known_error": "In our tests on 28 metals, its plasma frequencies missed the measured ones by 13% in the median and were mostly too high, most of all in the magnets Fe and FeSn, at 1.7 and 2.6 times the measured."}, "notes": ["BoltzTraP2 interpolated the bands from 224 irreducible k-points. The sums over the Fermi surface are at 300 K, without spin–orbit coupling. The plasma frequency is Drude's, unscreened. All electrons are taken to have one mean free path λ, which isn't calculated. Correlations that make electrons heavier are left out.", "These are the figures of the magnetic order that is given, and can change much with that order.", "The remaining notes are on the crystal's structure and ground state.", "A non-collinear magnetic order, of which none was calculated, may be lower.", "r²SCAN can give a metal moments that are too large, or that the real one lacks, and can choose the wrong order.", "r²SCAN's large moments on Mn made several metals' volumes over 5% too large in our tests."], "caution": "The crystal's structure or ground state is in some doubt; see the notes after the results.", "values": {"plasma_frequency_eV": 1.2, "rms_fermi_velocity_1e5_m_per_s": 1.53, "resistivity_times_mean_free_path_1e-16_ohm_m2": 56.9, "lowest_plasma_frequency_eV": 0.75, "highest_plasma_frequency_eV": 1.64, "resistivity_times_mean_free_path_along_best_axis_1e-16_ohm_m2": 32.3, "resistivity_times_mean_free_path_along_worst_axis_1e-16_ohm_m2": 131}, "structure": {"cell": {"a": 9.089, "b": 9.099, "c": 5.05}, "sites": [["Gd", "2a", 0, 0, 0], ["Mn", "4c", 0.2263, 0, 0.4693], ["Mn", "4c", 0.3523, 0, 0.9584], ["Mn", "4d", 0, 0.2267, 0.5248], ["Mn", "4d", 0, 0.3523, 0.0325], ["Mn", "8e", 0.2468, 0.2551, 0.7439]], "relaxed_in": "r²SCAN", "starting_structure": "a measured one from the Crystallography Open Database"}, "ground_state": {"method": "r²SCAN", "program": "dft", "energy_above_hull_meV_per_atom": 19, "magnetic_order": "antiferromagnetic"}, "notes_on_the_results": {"notes": ["The plasma frequency is 1.64 eV along c, 1.05 along b and 0.75 along a, with a root mean square of 1.20. On their own k-mesh, these sums have 0.38 states per eV and atom at the Fermi level.", "The resistivity times λ is 32.3 × 10⁻¹⁶ Ω m² along c, 70.7 along b and 131 along a, with a harmonic mean of 56.9.", "The remaining notes are on the crystal's structure and ground state.", "Its volume ends 17% larger than in the measured structure from which it began, which is beyond the usual error.", "The crystal's structure is within 0.1 Å of space group I-4m2.", "The crystal's relaxation began in space group I4/mmm with 13 atoms in the primitive cell, and didn't keep that symmetry."]}, "run_times": {"this_property": ["r²SCAN single point with band energies, 7 runs (26 atoms, 224 k-points, spin-polarised): from 2.2 min (bands at 45 k-points) to 5.0 min (bands at 224 k-points) on 16 vCPUs (AMD EPYC), summing to 24 min.", "BoltzTraP2, band interpolation and Boltzmann transport, 3 runs (26 atoms): from 4 s (24 bands, 45 irreducible k-points) to 4 s (22 bands, 224 irreducible k-points) on 4 vCPUs (Intel Xeon), summing to 12 s.", "Together these used 6.5 vCPU-hours."]}}